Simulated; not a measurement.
{"formula": "SrTiSi2O7", "space_group": "Cmcm", "property": "relaxed structure and formation energy", "method": {"name": "r²SCAN", "program": "dft", "known_error": "On oxides and halides in our tests, it missed measured formation enthalpies by 0.07 eV per atom and volumes by 1% on average. Its competing phases and elements may have used any of our builds. Put on one zero, their energies agreed within 0.13 meV per atom in nine of ten, but about one magnetic run in fifty ended in another state."}, "notes": ["A learned potential took the relaxation's first steps, and DFT finished it. No distortion of lower symmetry was looked for, except any that an order of spins or orbitals brings, so the crystal may be unstable against one.", "The hull is built from a list of measured and predicted phases of these elements, in the same method. Most of those were relaxed by a learned potential and then loosely by DFT, which in a few left the potential's cell as it was.", "In our tests the cohesive energies of 22 transition metals missed by 0.4 eV per atom on average, and a compound carries its elements' errors in proportion.", "A label such as O1 counts that element's sites, in the structure's order.", "Our list of phases has no other structure of this formula, so none was compared.", "In a wide-gap oxide of Ti, V, Nb, Ta, Mo or W, the gap in r²SCAN is typically 0 to 15% below the measured edge of absorption, by our tests."], "values": {"formation_energy_eV_per_atom": -3.218, "energy_above_hull_meV_per_atom": 13, "cohesive_energy_eV_per_atom": 6.46, "band_gap_eV": 4.25, "gap_is_direct": false, "least_direct_gap_eV": 4.32, "density_g_per_cm3": 3.68, "volume_Å3_per_atom": 12.46, "magnetic_order": "none", "dimensions_of_bonding": 3, "is_polar": false, "nearest_neighbours_Å": {"Si–O": 1.59, "Ti–O": 1.66, "Sr–O": 2.66}, "neighbours": {"Sr": "11 O at 2.66 to 2.84 Å", "Ti": "5 O (1 at 1.66 and 4 at 2.00 Å) [TiO₅ square pyramid]", "Si": "4 O (1 at 1.59, 2 at 1.61 and 1 at 1.65 Å) [SiO₄ tetrahedron, angles 105 to 112°]", "O1": "2 Si at 1.59 Å (180° apart)", "O2": "1 Ti at 1.66 Å and 1 Sr at 2.78 Å", "O3": "2 Si at 1.65 Å (149° apart) and 2 Sr at 2.81 Å", "O4": "1 Si at 1.61 Å, 1 Ti at 2.00 Å (Si–O–Ti 133°) and 2 Sr at 2.66 and 2.84 Å"}, "shortest_distances_of_other_pairs_Å": {"Si–Si": 3.18, "Ti–Si": 3.31, "Sr–Si": 3.37, "Sr–Ti": 3.77}, "lowest_mixture_of_other_formulas": [{"formula": "Sr4Ti5Si4O22", "space_group": "C2/m", "share_of_atoms": 0.636, "formation_energy_eV_per_atom": -3.315, "structure_is_from": "the Materials Project"}, {"formula": "SiO2", "space_group": "P3_221", "share_of_atoms": 0.273, "formation_energy_eV_per_atom": -3.021, "structure_is_from": "the Materials Project"}, {"formula": "SrSiO3", "space_group": "C2/c", "share_of_atoms": 0.091, "formation_energy_eV_per_atom": -3.271, "structure_is_from": "the Materials Project"}], "energy_above_that_mixture_meV_per_atom": 13}, "structure": {"cell": {"a": 5.352, "b": 14.462, "c": 7.083}, "sites": [["Sr", "4c", 0, 0.3011, 0.25], ["Ti", "4c", 0, 0.6085, 0.25], ["Si", "8f", 0, 0.1092, 0.5251], ["O", "4a", 0, 0, 0], ["O", "4c", 0, 0.4934, 0.25], ["O", "4c", 0, 0.8606, 0.25], ["O", "16h", 0.25, 0.154, 0.0622]], "relaxed_in": "r²SCAN", "before_relaxation": {"source": "a calculated one from the Materials Project", "space_group": "Cmcm", "cell": {"a": 5.411, "b": 14.692, "c": 7.148}, "sites": [["Sr", "4c", 0, 0.3012, 0.25], ["Ti", "4c", 0, 0.609, 0.25], ["Si", "8f", 0, 0.1084, 0.525], ["O", "4a", 0, 0, 0], ["O", "4c", 0, 0.4947, 0.25], ["O", "4c", 0, 0.8614, 0.25], ["O", "16h", 0.2498, 0.1535, 0.0616]]}}, "notes_on_the_results": {"notes": ["Through its 11 O, Sr shares edges with 4 Sr, 4 Ti and 6 Si, and corners with 2 Sr and 1 Ti. Through its 5 O, Ti shares edges with 4 Sr, and corners with 1 Sr and 4 Si. Through its 4 O, Si shares edges with 3 Sr, and corners with 2 Ti and 2 Si (Si–O–Si 149 to 180°).", "The formation energy is relative to fcc Sr (ferromagnetic in r²SCAN, unlike the real metal; the moments lower that metal by about 8 meV per Sr atom), ω-Ti (lower in r²SCAN than its usual form), diamond Si and O₂ molecules.", "The relaxed crystal is itself among the listed phases, one from the Materials Project, and the Materials Project or the COD lists a sample in its space group.", "No moments survive from a start with parallel spins.", "The band gap is indirect, from a point near k = (0, 0.16, 0.47) to the zone-boundary point k = (0, 1, 0). The least direct gap lies at a point near k = (0, 0.33, 0.45). Here k is in the reciprocal axes of the conventional cell."]}, "run_times": {"relaxation_and_ground_state": ["r²SCAN single point, 2 runs (22 atoms): 13 s (48 k-points, spin-polarised) and 24 s (160 k-points) on 4 vCPUs (Intel Xeon 6975P-C).", "r²SCAN relaxation (22 atoms, 48 k-points, 6 steps): 13 s on 4 vCPUs (AMD EPYC 9R45).", "r²SCAN single point with band energies, 4 runs (22 atoms, 48 k-points): from 8 s (bands at 9 k-points) to 30 s (bands at 45 k-points) on 4 vCPUs, summing to 76 s.", "Together these used 8.4 vCPU-minutes."]}}